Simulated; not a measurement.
{"formula": "Li3UO4", "space_group": "I4/mmm", "property": "phonon spectrum", "method": {"name": "harmonic phonons by finite displacements in r²SCAN+U", "program": "The DFT code for the forces and phonopy 4.13 for the interpolation, with our own scripts for the force constants and sums", "known_error": "In our tests of r²SCAN on magnetic insulators, mostly with a U, the highest optical frequency at Γ, without any longitudinal shift, was typically 1% from the measured one and at worst 35% (17 crystals), and the entropy, which lacks the spins' part, up to 22% too low (4)."}, "notes": ["The force constants are from frozen waves at 5 distinct wavevectors, on a superlattice that is at least 8 Å across.", "Its magnetic state has less symmetry than its space group, as has any distortion that comes with it, which can split modes, and where it makes two kinds of one named point, the softer is listed.", "The LO–TO splitting is from Born charges and ε∞ found by perturbation theory with PBEsol+U, on the crystal as relaxed in PBEsol+U, with a U of 4 eV on uranium, so the longitudinal modes and the highest frequency are less sure than the rest.", "The optical frequencies at Γ are without the shift of the longitudinal modes.", "On a superlattice under 10 Å across the displacements may be off by 5% or more, since it has few of the long waves on which they rest.", "The sums over the modes are given whether or not the crystal survives to each temperature, and leave out anharmonicity, thermal expansion and the spins' part.", "An instability between the calculated wavevectors could be missed, as could a weak one to a uniform strain.", "The Debye temperature is that of a Debye spectrum with the same mean frequency, and can lie far from the usual one, which rests on the sound waves.", "The dispersion's lines are in the reciprocal axes of the conventional cell, and run from Γ up to the wave that doubles the primitive cell. A point with * is interpolated, which is least sure for the lowest branches, and can make a real mode imaginary. At ζ = 0 the longitudinal modes have their shift for that direction. On a superlattice under 10 Å across, a low mode with * can be off by half or more, as one was in our test of HfVGe. The moments make some equivalent directions unlike. Each line is only one of those, and its indices don't say which.", "Wavevectors q are in the reciprocal axes of the conventional cell.", "The vibrations are calculated without spin–orbit coupling, which can shift them with such heavy atoms.", "The remaining notes are on the crystal's structure and ground state.", "The ground state's moments on uranium are the spins alone, without the orbital moments that spin–orbit coupling brings. The real moments on uranium, and their order, may be quite different, or they may vanish.", "In our tests on UO₂, CeO₂ and CeF₃, the gap in r²SCAN+U was about 1 to 3 eV too narrow (against the measured gaps in Chen and Kaltsoyannis, J. Phys. Chem. C 126, 11426, 2022; Lukens et al., Chemical Science, 2023; and Itoh et al., Journal of Luminescence, 2009).", "With spin–orbit coupling a gap in r²SCAN+U is usually too narrow, so it needn't be nearer the real one than the gap without.", "r²SCAN+U can choose the wrong magnetic order, or give one to a crystal that really has none."], "structure": {"cell": {"a": 4.473, "c": 8.368}, "sites": [["Li", "2a", 0, 0, 0], ["Li", "4d", 0, 0.5, 0.25], ["U", "2b", 0, 0, 0.5], ["O", "4c", 0, 0.5, 0], ["O", "4e", 0, 0, 0.2601]], "relaxed_in": "r²SCAN+U (U = 1 eV on uranium)", "starting_structure": "a calculated one from the Materials Project"}, "values": {"has_imaginary_modes": false, "highest_frequency_cm-1": 770, "optical_frequencies_at_gamma_cm-1": [165, 165, 180, 181, 181, 189, 189, 262, 262, 321, 328, 369, 369, 389, 389, 426, 427, 463, 463, 592, 602], "highest_longitudinal_frequency_at_gamma_cm-1": 770, "frequencies_at_zone_boundary_cm-1": {"q = (1/2, 0, 1/2)": [62, 90, 148, 157, 165, 186, 188, 210, 237, 254, 268, 298, 299, 321, 332, 348, 366, 397, 432, 436, 459, 560, 638, 743], "q = (0, 0, 1)": [70, 70, 114, 162, 163, 178, 178, 178, 197, 197, 263, 263, 307, 318, 318, 346, 392, 392, 405, 410, 487, 487, 656, 747], "q = (1/2, 1/2, 0)": [78, 124, 143, 146, 174, 193, 195, 213, 236, 238, 271, 299, 305, 315, 331, 341, 413, 415, 419, 422, 482, 574, 632, 761]}, "dispersion_cm-1": {"(ζ, 0, 0)": {"ζ = 0": [0, 0, 0, 165, 180, 181, 181, 186, 189, 251, 262, 265, 321, 328, 369, 372, 389, 389, 426, 427, 463, 592, 602, 706], "ζ = 1/4*": [52, 54, 99, 151, 169, 177, 190, 212, 214, 255, 266, 277, 311, 322, 355, 373, 379, 393, 427, 438, 458, 591, 601, 724], "ζ = 1/2*": [65, 84, 149, 156, 170, 175, 193, 205, 223, 257, 290, 296, 304, 318, 328, 332, 389, 392, 421, 442, 460, 577, 624, 740], "ζ = 3/4*": [80, 81, 127, 165, 171, 178, 179, 196, 202, 218, 280, 285, 310, 312, 317, 356, 365, 392, 413, 425, 478, 532, 646, 742], "ζ = 1": [70, 70, 114, 162, 163, 178, 178, 178, 197, 197, 263, 263, 307, 318, 318, 346, 392, 392, 405, 410, 487, 487, 656, 747]}, "(ζ, ζ, 0)": {"ζ = 0": [0, 0, 0, 165, 180, 181, 181, 186, 189, 251, 262, 265, 321, 328, 369, 372, 389, 389, 426, 427, 463, 592, 602, 706], "ζ = 1/8*": [41, 43, 73, 159, 166, 176, 189, 205, 206, 261, 263, 268, 317, 321, 363, 373, 378, 395, 427, 429, 464, 596, 597, 716], "ζ = 1/4*": [67, 81, 123, 154, 161, 171, 193, 218, 245, 256, 272, 286, 291, 321, 350, 357, 383, 406, 425, 433, 469, 585, 610, 736], "ζ = 3/8*": [76, 110, 143, 151, 166, 180, 204, 206, 246, 258, 268, 288, 300, 318, 337, 344, 404, 412, 421, 427, 478, 577, 625, 754], "ζ = 1/2": [78, 124, 143, 146, 174, 193, 195, 213, 236, 238, 271, 299, 305, 315, 331, 341, 413, 415, 419, 422, 482, 574, 632, 761]}, "(0, 0, ζ)": {"ζ = 0": [0, 0, 0, 165, 165, 180, 181, 189, 189, 211, 262, 262, 328, 369, 369, 389, 389, 410, 426, 433, 463, 463, 602, 770], "ζ = 1/4*": [30, 31, 49, 163, 163, 185, 185, 188, 188, 208, 260, 260, 325, 359, 359, 391, 391, 399, 423, 429, 467, 467, 611, 767], "ζ = 1/2*": [55, 55, 87, 160, 160, 185, 185, 192, 192, 198, 258, 258, 317, 341, 341, 374, 393, 393, 418, 419, 477, 477, 630, 759], "ζ = 3/4*": [68, 68, 108, 161, 161, 181, 181, 185, 196, 196, 260, 260, 310, 325, 325, 353, 393, 393, 409, 412, 484, 484, 648, 751], "ζ = 1": [70, 70, 114, 162, 163, 178, 178, 178, 197, 197, 263, 263, 307, 318, 318, 346, 392, 392, 405, 410, 487, 487, 656, 747]}}, "density_of_states": {"bin_width_cm-1": 40, "percent_of_modes": [0, 5, 4, 6, 15, 7, 9, 9, 10, 8, 7, 6, 1, 2, 2, 4, 1, 0, 4, 0]}, "mean_frequency_cm-1": 315, "mean_frequency_by_element_cm-1": {"Li": 314, "U": 149, "O": 358}, "debye_temperature_of_the_mean_frequency_K": 605, "widest_gap_cm-1": 50, "branch_groups": [{"branches": 23, "range_cm-1": [0, 656], "kinetic_energy_percent": {"O": 48, "Li": 39, "U": 13}}, {"branches": 1, "range_cm-1": [706, 770], "kinetic_energy_percent": {"O": 91}}], "zero_point_energy_meV_per_atom": 58.6, "vibrational_free_energy_meV_per_atom": {"50 K": 58, "100 K": 57, "200 K": 47, "298 K": 30, "600 K": -63, "1000 K": -241}, "vibrational_entropy_J_per_K_mol_atoms": {"50 K": 1.2, "100 K": 4.9, "200 K": 13.6, "298 K": 21.0, "600 K": 36.5, "1000 K": 48.8}, "isochoric_heat_capacity_J_per_K_mol_atoms": {"50 K": 2.8, "100 K": 8.6, "200 K": 16.6, "298 K": 20.2, "600 K": 23.5, "1000 K": 24.4}, "isochoric_specific_heat_at_298_K_J_per_g_K": 0.5, "mean_on_site_force_constant_N_per_m": {"Li": 46, "U": 545, "O": 151}, "rms_displacement_along_one_axis_at_298_K_Å": {"Li": 0.144, "U": 0.062, "O": 0.095}, "rms_displacement_along_one_axis_at_0_K_Å": {"Li": 0.096, "U": 0.026, "O": 0.062}, "rms_displacement_by_axis_at_298_K_Å": {"Li": {"c": 0.135, "perpendicular to c": 0.148}, "U": {"c": 0.073, "perpendicular to c": 0.055}, "O": {"c": 0.086, "perpendicular to c": 0.1}}}, "ground_state": {"method": "r²SCAN+U", "program": "dft", "energy_above_hull_meV_per_atom": 0, "magnetic_order": "antiferromagnetic"}, "notes_on_the_results": {"notes": ["The zone's boundary is listed only where a wave doubles the cell. The softest mode there has 74% of its kinetic energy on U, 16% on O and 10% on Li, and moves the atoms mostly along c. Li moves furthest.", "The forces are those of its calculated antiferromagnetic order at 0 K."]}, "run_times": {"this_property": ["r²SCAN+U single point (16 atoms, 128 k-points, spin-polarised): 23 s on 4 vCPUs (AMD EPYC).", "r²SCAN+U single point, 38 runs (spin-polarised): from 23 s (16 atoms, 128 k-points) to 69 s (32 atoms, 64 k-points) on 16 vCPUs (AMD EPYC), summing to 28 min.", "PBEsol+U single point, 5 runs (16 atoms, spin-polarised): from 6 s (60 k-points) to 15 s (216 k-points) on 4 vCPUs (AMD EPYC), summing to 43 s.", "PBEsol+U search for the lowest filling of the orbitals, 2 runs (16 atoms, 3×3×3 k-mesh, spin-polarised, light settings): 4 to 5 s each on 4 vCPUs (AMD EPYC).", "PBEsol+U relaxation (16 atoms, 60 k-points, spin-polarised, 5 steps): 20 s on 4 vCPUs (AMD EPYC).", "PBEsol+U single point with band energies (16 atoms, 216 k-points, bands at 76 k-points, spin-polarised): 10 s on 16 vCPUs (AMD EPYC).", "PBEsol+U single point with band energies (16 atoms, 216 k-points, bands at 8 k-points, spin-polarised): 16 s on 4 vCPUs (AMD EPYC).", "PBEsol+U DFPT permittivity and Born charges with their ground state (16 atoms, 60 k-points, spin-polarised): 63 s on 16 vCPUs (AMD EPYC).", "phonopy, phonon spectrum and thermal properties from given force constants (8 atoms): 3 s on 4 vCPUs (AMD EPYC).", "phonopy, phonon density of states from given force constants (8 atoms): 2 s on 4 vCPUs (AMD EPYC).", "phonopy, phonon dispersion from given force constants (8 atoms): 1 s on 4 vCPUs (AMD EPYC).", "Together these used 8.0 vCPU-hours."]}}